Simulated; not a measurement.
{"formula": "LaYCrN4", "space_group": "P2_1/m", "property": "orbital make-up of the electronic states", "method": {"name": "r²SCAN, with Löwdin's projections of the states", "program": "our DFT code", "known_error": "In our tests on 61 crystals, our DFT code and VASP agreed within 0.05 eV on a centre and 1 point on a share nine times in ten, but another choice of orbitals often changes a share by 10 to 60% of itself, and typically moves a centre by 0.1 eV, or by 0.3 for an early metal's d and 0.7 for a metal's p."}, "notes": ["Our DFT code projects the states on free atoms' orbitals, made orthogonal by Löwdin's method, and our own script averages over energy, so counts and shares are approximate.", "A shell's centre is the mean energy of the middle 80% of its filled states, over all its element's atoms, and its marks are the means around their 10% and 90% points. Its count includes its share of the bonds, so a formally empty shell has one too.", "What a shell has below the lowest energy that is counted, as in the 2s bands of N, O and F, is left out, so its count can be short.", "Energies are from the valence-band top, and states are counted down to −12 eV. A shell may have gaps between its marks, so its centre is a mean and needn't be a level. Weight in a distant band can pull a mark far out, and the centre too.", "The shares of the highest filled and the lowest empty state are means over any states that are degenerate with them. Those within 0.3 eV can differ, since a flatter band nearby can outweigh that state.", "The rest of the states lies in shells that aren't named, such as most elements' outer s, or in no orbital, as between the atoms. Most metals' empty p shells aren't projected on, so their neighbours' counts and shares take in part of that weight.", "The d shells of La and Y are wide enough to take in part of the neighbours' states, so their weight in the filled states can be too high.", "The f shell of La is empty in the free atom, so its count is mixed in from other states, and its weight in the filled states depends much on the projection.", "r²SCAN puts the empty f levels of La too low, so their share of the lowest empty states can be too high.", "The remaining notes are on the crystal's structure and ground state.", "The gap in r²SCAN is typically 20 to 30% too narrow, by our tests."], "values": {"filled_shells": {"La 5d": {"electrons_per_atom": 1.3, "centre_eV": -2.42, "lower_mark_eV": -3.9, "upper_mark_eV": -0.9}, "La 4f": {"electrons_per_atom": 0.2, "centre_eV": -1.54, "lower_mark_eV": -3.3, "upper_mark_eV": -0.4}, "Y 4d": {"electrons_per_atom": 1.3, "centre_eV": -2.34, "lower_mark_eV": -3.9, "upper_mark_eV": -0.8}, "Cr 3d": {"electrons_per_atom": 4.1, "centre_eV": -3.45, "lower_mark_eV": -4.2, "upper_mark_eV": -2.3}, "N 2p": {"electrons_per_atom": 3.9, "centre_eV": -2.21, "lower_mark_eV": -3.9, "upper_mark_eV": -0.6}}, "shares_within_0.3_eV_of_the_valence_band_top_percent": {"N 2p": 89, "Y 4d": 3, "La 4f": 2, "La 5d": 2, "Cr 3d": 1, "the rest": 2}, "shares_within_0.3_eV_of_the_conduction_band_bottom_percent": {"Cr 3d": 48, "N 2p": 20, "La 5d": 14, "Y 4d": 10, "La 4f": 4, "the rest": 5}, "shares_of_the_highest_filled_state_percent": {"N 2p": 93, "La 4f": 2, "Y 4d": 1, "Cr 3d": 1, "La 5d": 1, "the rest": 2}, "shares_of_the_lowest_empty_state_percent": {"Cr 3d": 50, "N 2p": 20, "La 5d": 14, "Y 4d": 7, "La 4f": 3, "the rest": 6}}, "structure": {"cell": {"a": 5.566, "b": 5.528, "c": 6.913, "beta": 108.19}, "sites": [["La", "2e", 0.218, 0.25, 0.4316], ["Y", "2e", 0.2937, 0.25, 0.9618], ["Cr", "2e", 0.7397, 0.25, 0.8119], ["N", "2e", 0.9143, 0.25, 0.0602], ["N", "2e", 0.9383, 0.25, 0.6618], ["N", "4f", 0.4651, 0.5067, 0.2418]], "relaxed_in": "r²SCAN", "starting_structure": "a calculated one from the Alexandria database"}, "ground_state": {"method": "r²SCAN", "program": "our DFT code", "energy_above_hull_meV_per_atom": 44, "magnetic_order": "none"}, "run_times": {"this_property": ["Our DFT code, r²SCAN single point with density of states (14 atoms, 100 k-points, 990-point k-mesh for the density of states): 28 s on 16 vCPUs (AMD EPYC)."]}}